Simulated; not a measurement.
{"formula": "La3Ni3Ru", "space_group": "C2/m", "property": "relaxed structure and formation energy", "method": {"name": "r²SCAN", "program": "dft", "known_error": "On alloys and other crystals with few anions or none in our tests, it missed measured formation enthalpies by 0.05 eV per atom and volumes by 1.5% on average. Its competing phases and elements may have used any of our builds. Put on one zero, their energies agreed within 0.13 meV per atom in nine of ten, but about one magnetic run in fifty ended in another state."}, "notes": ["A learned potential took the relaxation's first steps, and DFT finished it. No distortion of lower symmetry was looked for, except any that an order of spins or orbitals brings, so the crystal may be unstable against one.", "The hull is built from a list of measured and predicted phases of these elements, in the same method. Most of those were relaxed by a learned potential and then loosely by DFT, which in a few left the potential's cell as it was.", "In our tests the cohesive energies of 22 transition metals missed by 0.4 eV per atom on average, and a compound carries its elements' errors in proportion.", "The states at the Fermi level are averaged over about 0.1 eV.", "A label such as La1 counts that element's sites, in the structure's order.", "The formation energy is relative to double hcp La, ferromagnetic fcc Ni and hcp Ru.", "Our list of phases has no other structure of this formula, so none was compared."], "values": {"formation_energy_eV_per_atom": -0.214, "energy_above_hull_meV_per_atom": 75, "cohesive_energy_eV_per_atom": 4.79, "band_gap_eV": 0.0, "states_at_fermi_level_per_eV_per_atom": 0.76, "unenhanced_sommerfeld_coefficient_mJ_per_K2_per_mol_of_atoms": 1.8, "density_g_per_cm3": 7.53, "volume_Å3_per_atom": 21.85, "magnetic_order": "none", "dimensions_of_bonding": 3, "is_polar": false, "nearest_neighbours_Å": {"Ni–Ni": 2.33, "Ni–Ru": 2.41, "La–Ni": 2.92, "La–Ru": 2.99}, "neighbours": {"La1": "6 Ni at 2.92 to 3.13 Å, 2 Ru at 2.99 Å and 5 La (1 at 3.67, 2 at 3.75 and 2 at 3.90 Å)", "La2": "7 Ni at 2.94 to 3.17 Å and 6 La (2 at 3.67, 2 at 3.75 and 2 at 3.80 Å)", "La3": "4 Ru (2 at 3.06, 1 at 3.17 and 1 at 3.24 Å), 7 Ni at 3.08 to 3.43 Å and 8 La at 3.90 to 4.11 Å", "Ni1": "1 Ni at 2.33 Å, 2 Ru at 2.42 Å and 6 La at 2.92 to 3.14 Å", "Ni2": "1 Ru at 2.41 Å, 1 Ni at 2.50 Å (Ru–Ni–Ni 112°) and 7 La at 2.94 to 3.43 Å", "Ni3": "2 Ni at 2.46 and 2.50 Å (108° apart) and 7 La at 3.00 to 3.17 Å", "Ru": "3 Ni (1 at 2.41 and 2 at 2.42 Å) and 6 La at 2.99 to 3.24 Å"}, "lowest_mixture_of_other_formulas": [{"formula": "La7Ni16", "space_group": "I-42m", "share_of_atoms": 0.571, "formation_energy_eV_per_atom": -0.278, "structure_is_from": "the Materials Project"}, {"formula": "La2Ru", "space_group": "Pnma", "share_of_atoms": 0.335, "formation_energy_eV_per_atom": -0.319, "structure_is_from": "OQMD"}, {"formula": "LaNiRu", "space_group": "Imma", "share_of_atoms": 0.093, "formation_energy_eV_per_atom": -0.239, "structure_is_by_analogy": true}], "energy_above_that_mixture_meV_per_atom": 75}, "structure": {"cell": {"a": 10.787, "b": 4.087, "c": 14.531, "beta": 107.25}, "sites": [["La", "4i", 0.0522, 0, 0.274], ["La", "4i", 0.1694, 0, 0.5767], ["La", "4i", 0.3155, 0, 0.9056], ["Ni", "4i", 0.0454, 0, 0.9364], ["Ni", "4i", 0.345, 0, 0.2814], ["Ni", "4i", 0.4614, 0, 0.5717], ["Ru", "4i", 0.4046, 0, 0.134]], "relaxed_in": "r²SCAN", "before_relaxation": {"source": "a calculated one from the Alexandria database", "space_group": "C2/m", "cell": {"a": 10.816, "b": 4.1, "c": 14.654, "beta": 107.66}, "sites": [["La", "4i", 0.0493, 0, 0.2739], ["La", "4i", 0.17, 0, 0.5757], ["La", "4i", 0.3173, 0, 0.9054], ["Ni", "4i", 0.047, 0, 0.9372], ["Ni", "4i", 0.3387, 0, 0.2818], ["Ni", "4i", 0.4589, 0, 0.5719], ["Ru", "4i", 0.4023, 0, 0.1346]]}}, "notes_on_the_results": {"notes": ["No lower state came from starting with parallel or opposed spins."]}, "run_times": {"relaxation_and_ground_state": ["The learned potential PET-OMat, first guess at the structure, which DFT may not use (14 atoms): 7 s on 4 vCPUs (AMD EPYC).", "r²SCAN single point, 3 runs (14 atoms): from 29 s (120 k-points, light settings) to 90 s (36 k-points, spin-polarised) on 4 vCPUs (Intel Xeon), summing to 2.5 min.", "r²SCAN single point, 9 runs: from 16 s (14 atoms, 120 k-points, spin-polarised, light settings) to 88 s (28 atoms, 60 k-points, spin-polarised, light settings) on 16 vCPUs, summing to 5.6 min.", "r²SCAN relaxation (14 atoms, 144 k-points, 5 steps): 16 s on 16 vCPUs (AMD EPYC).", "r²SCAN single point with band energies (14 atoms, 144 k-points, bands at 236 k-points): 47 s on 16 vCPUs (Intel Xeon).", "Together these used 2.0 vCPU-hours."]}}